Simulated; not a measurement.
{"guest": "As", "face": "CoSi(100)", "about": "As in place of Si, from the face inwards. That bears on whether it gathers at the face of a growing film of CoSi, or is buried in it. The face was cut from the crystal with a = 4.42 Å, with Co and Si outermost. In r²SCAN+rVV10 a thinner clean slab has a lower magnetic state, which isn't used.", "method": "Plane-wave PAW DFT in VASP 6.6.1, with its usual datasets at 450 eV. rev-vdW-DF2 made the structures, from the proposals of the learned potential PET-MAD. RPBE, BEEF-vdW and r²SCAN+rVV10 are single points on those, with all lengths scaled to each one's own lattice. The face is an ideal one, in a small cell with no other defect, and energies are electronic unless they say otherwise. The slab is Co40Si40, 9.7 Å thick with its lowest 24 atoms held, in a cell of 0.78 nm² by 23.3 Å. Its k-mesh is 3×3 for structures and 4×4 shifted for energies, which are extrapolated from a Gaussian smearing of 0.2 eV, and have a dipole correction. The slab's runs have no spin, and each state was tested for a magnet from one start in rev-vdW-DF2. Against rev-vdW-DF2's, lengths are +0.9% in RPBE, +0.3% in BEEF-vdW, -0.9% in r²SCAN+rVV10. The guest is counted from AsH3 less 3/2 H2, in the gas, and the atom that it replaces from solid Si, which needn't be in equilibrium with this compound.", "search": "One Si atom was replaced in each of 4 of its planes. At each site, PET-MAD relaxed 32 starts up to 1.5 Å off the site, and DFT the lowest one or two that stayed within 2.4 Å of it and left the other atoms on theirs. Any structure in which whole planes of the film had slid was set aside, even if lower, since these values are for the unfaulted film. The guest may be lower between the atoms, on top of the face, or where a neighbour has filled the site, none of which is sought here, and nor is any barrier.", "known_errors": ["Our check against measurements, mostly quoted ones, had only lone atoms in pure metals, with no halogen and only two on a lattice site. It added the interstitials' zero-point energies. For the deepest H's energy against the enthalpy of solution in the bulk, in 14 cases (H), rev-vdW-DF2 was off by a mean 0.11 eV (24% of their mean size), and by 21% in the changes between them, which met our mark. The first figure is 42% in RPBE, 52% in BEEF-vdW and 23% in r²SCAN+rVV10. For the face's state against the deepest, beside the enthalpy of segregation, in 15 cases (C, S, Si and H), rev-vdW-DF2 was off by a mean 0.29 eV (23% of their mean size), and by 56% in the changes between them, which missed our mark. The first figure is 25% in RPBE, 25% in BEEF-vdW and 30% in r²SCAN+rVV10. Those on a lattice site were off by 0.70 eV (50%) and 0.75 eV (79%), against measurements that we had marked beforehand as weak.", "In random samples, the differences between a case's states and tops moved by a mean 0.01 eV (1% of their mean size) and at most 0.10 eV, in 174 cases, with two more k-points each way in rev-vdW-DF2. Lone atoms' formation energies then moved by a mean 0.01 eV (1% of their mean size) and at most 0.14 eV, in 171 cases. The Bader charges' grid wasn't tested.", "Our DFT code, a second code with its own datasets, differed on the energies between states and tops by a mean 0.02 eV (1% of their mean size) and at most 0.14 eV, in 122 cases, and in r²SCAN+rVV10 by a mean 0.02 eV (1% of their mean size) and at most 0.15 eV, in 122 cases. It didn't repeat the formation energies.", "On lattice sites, a larger slab moved those differences in rev-vdW-DF2 by a mean 0.11 eV (13% of their mean size) and at most 0.53 eV, in 18 cases, and the formation energies by a mean 0.09 eV (5% of their mean size) and at most 0.59 eV, in 20 cases.", "Between the atoms, a larger slab moved those differences in rev-vdW-DF2 by a mean 0.08 eV (4% of their mean size) and at most 0.37 eV, in 9 cases, and the formation energies by a mean 0.05 eV (4% of their mean size) and at most 0.20 eV, in 9 cases.", "With three times the starts, on the same potential, 1 of 119 states and 1 of 15 tops were new or over 0.05 eV lower."], "sites": [{"site_under_the_outermost_atoms_Å": 0.0, "the_guest_lies": "in the site", "formation_energy_eV": {"rev-vdW-DF2": -0.91, "RPBE": -0.44, "BEEF-vdW": -0.81, "r²SCAN+rVV10": -0.71, "range": "0.47 eV, 66% of their mean size", "signs": "agree"}, "energy_over_that_at_4.4_Å_eV": {"rev-vdW-DF2": -1.49, "RPBE": -1.53, "BEEF-vdW": -1.57, "r²SCAN+rVV10": -1.63, "range": "0.14 eV, 9% of their mean size", "signs": "agree"}, "in_rev-vdW-DF2": {"move_off_the_site_Å": 0.3, "height_over_the_clean_face's_outermost_atoms_Å": 0.29, "nearest_neighbours_Å": {"Co": [2.38, 2.41, 2.41, 2.56, 2.57], "Si": [2.83, 2.85, 2.9]}, "bader_charge_e": -0.15, "largest_move_of_a_film_atom_Å": 0.06, "it_and_its_neighbours_Å": "As 0.00 0.00 0.29; Co -0.78 -2.22 -0.06; Co -2.12 0.03 -0.86; Co -0.76 2.26 -0.06; Co 0.13 -0.88 -2.11; Co 2.30 0.04 -0.86; Si 1.47 2.22 -0.68; Si 1.47 -2.25 -0.67; Si -0.74 1.35 -2.16"}}, {"site_under_the_outermost_atoms_Å": 0.6, "the_guest_lies": "in the site", "formation_energy_eV": {"rev-vdW-DF2": -0.27, "RPBE": 0.22, "BEEF-vdW": -0.1, "r²SCAN+rVV10": -0.02, "range": "0.49 eV, 321% of their mean size", "signs": "differ"}, "energy_over_that_at_4.4_Å_eV": {"rev-vdW-DF2": -0.85, "RPBE": -0.86, "BEEF-vdW": -0.86, "r²SCAN+rVV10": -0.93, "range": "0.08 eV, 9% of their mean size", "signs": "agree"}, "in_rev-vdW-DF2": {"move_off_the_site_Å": 0.31, "height_over_the_clean_face's_outermost_atoms_Å": -0.34, "nearest_neighbours_Å": {"Co": [2.26, 2.27, 2.39, 2.45, 2.57], "Si": [2.7, 2.73]}, "bader_charge_e": -0.1, "largest_move_of_a_film_atom_Å": 0.08, "it_and_its_neighbours_Å": "As 0.00 0.00 -0.34; Co 2.25 0.02 -0.06; Co -2.25 0.01 -0.05; Co 0.84 -2.18 -0.85; Co 0.84 2.25 -0.84; Co -1.31 1.29 -2.13; Si -1.48 -2.23 0.03; Si -1.46 2.28 0.02"}}, {"site_under_the_outermost_atoms_Å": 3.0, "the_guest_lies": "in the site", "formation_energy_eV": {"rev-vdW-DF2": 0.48, "RPBE": 1.0, "BEEF-vdW": 0.68, "r²SCAN+rVV10": 0.81, "range": "0.52 eV, 70% of their mean size", "signs": "agree"}, "energy_over_that_at_4.4_Å_eV": {"rev-vdW-DF2": -0.1, "RPBE": -0.09, "BEEF-vdW": -0.08, "r²SCAN+rVV10": -0.1, "range": "0.02 eV, of values near zero", "signs": "agree"}, "in_rev-vdW-DF2": {"move_off_the_site_Å": 0.04, "height_over_the_clean_face's_outermost_atoms_Å": -2.94, "nearest_neighbours_Å": {"Co": [2.31, 2.32, 2.36, 2.36, 2.42, 2.43, 2.47], "Si": [2.76, 2.79, 2.8, 2.81, 2.81]}, "bader_charge_e": -0.09, "largest_move_of_a_film_atom_Å": 0.15, "it_and_its_neighbours_Å": "As 0.00 0.00 -2.94; Co -2.17 -0.01 -2.13; Co 0.02 0.93 -0.82; Co 1.35 -1.33 -4.35; Co -0.88 2.19 -3.04; Co 2.29 -0.01 -2.14; Co -0.88 -2.26 -3.04; Co 0.06 0.89 -5.25; Si 1.43 -2.22 -2.15; Si 1.42 2.27 -2.14; Si -2.24 0.86 -4.40; Si -0.82 -1.40 -5.23; Si 2.24 0.85 -4.41"}}, {"site_under_the_outermost_atoms_Å": 4.4, "the_guest_lies": "in the site", "formation_energy_eV": {"rev-vdW-DF2": 0.58, "RPBE": 1.09, "BEEF-vdW": 0.77, "r²SCAN+rVV10": 0.91, "range": "0.51 eV, 61% of their mean size", "signs": "agree"}, "in_rev-vdW-DF2": {"move_off_the_site_Å": 0.01, "height_over_the_clean_face's_outermost_atoms_Å": -4.38, "nearest_neighbours_Å": {"Co": [2.33, 2.34, 2.34, 2.35, 2.4, 2.43, 2.44], "Si": [2.78, 2.79, 2.79, 2.8, 2.8, 2.8]}, "bader_charge_e": -0.09, "largest_move_of_a_film_atom_Å": 0.07, "it_and_its_neighbours_Å": "As 0.00 0.00 -4.38; Co -2.16 0.06 -5.25; Co 1.34 1.35 -3.03; Co 0.07 -0.88 -6.55; Co -0.88 -2.17 -4.33; Co 0.06 -0.85 -2.13; Co -0.87 2.27 -4.33; Co 2.28 0.06 -5.25; Si 1.42 -2.24 -5.21; Si 1.43 2.25 -5.20; Si -2.23 -0.85 -2.93; Si -0.84 1.42 -6.64; Si -0.83 1.43 -2.12; Si 2.25 -0.84 -2.93"}}], "doubts": ["Some of these results are doubtful; see the notes after them."], "notes_on_the_results": {"doubts": ["The clean slab may be a magnet, as its test with spin gave no usable energy."]}, "run_times": ["rev-vdW-DF2 single points on a crystal at several volumes in VASP, 2 runs (2 to 8 atoms): 395 to 525 s each on 16 vCPUs (AMD EPYC).", "RPBE single points on a crystal at several volumes in VASP, 2 runs (2 to 8 atoms): 23 to 93 s each on 16 vCPUs (AMD EPYC).", "BEEF-vdW single points on a crystal at several volumes in VASP, 2 runs (2 to 8 atoms): 395 to 598 s each on 16 vCPUs (AMD EPYC).", "r²SCAN+rVV10 single points on a crystal at several volumes in VASP, 2 runs (2 to 8 atoms): 354 to 367 s each on 16 vCPUs (AMD EPYC).", "a search with the learned potential PET-MAD, 5 runs (80 atoms): 39 to 114 s each on 16 vCPUs (AMD EPYC, Intel Xeon).", "rev-vdW-DF2 relaxation of a slab in VASP, with the learned potential PET-MAD choosing the steps, 6 runs (80 atoms): 768 to 1,248 s each on 16 vCPUs (AMD EPYC).", "rev-vdW-DF2 single point on a slab in VASP, with Bader's charges by critic2, 5 runs (80 atoms): 500 to 836 s each on 16 vCPUs (AMD EPYC, Intel Xeon).", "RPBE, BEEF-vdW and r²SCAN+rVV10 single points on a slab in VASP, 5 runs (80 atoms): 1,978 to 4,852 s each on 16 vCPUs (AMD EPYC, Intel Xeon).", "rev-vdW-DF2 test for spin in VASP, 5 runs (80 atoms): 2,006 to 7,568 s each on 16 vCPUs (AMD EPYC, Intel Xeon).", "rev-vdW-DF2 relaxation of a molecule, and its single points in four functionals, in VASP, 2 runs (2 to 4 atoms): 132 to 254 s each on 16 vCPUs (AMD EPYC)."]}